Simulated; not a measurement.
{"formula": "Ca2Ir3O8", "space_group": "R-3m", "property": "surface energy and work function", "of": {"face": "(0 0 0 1)", "termination": "Ca, with 3 O at 1.16 Å beneath it as cut"}, "method": {"name": "r²SCAN on a slab", "program": "dft", "known_error": "In our r²SCAN tests on four faces of Fe and Ni, work functions were 0.25 to 1.0 eV too low, and Fe's mean surface energy matched measurement; other magnets' are untested."}, "notes": ["The slab was started in the crystal's magnetic order, and no other was tried at the face.", "The surface stress is rough: in our test on one face of a metal, it went from 0.8 to 1.9 N/m with the mesh and the thickness.", "The cut breaks 17.6 Ca–O (2.40 Å) bonds per nm², for the two new faces together.", "The slab is bare and stoichiometric. A learned potential (PET-OMat) chose its cut and starting positions, from which r²SCAN relaxed it. A reconstruction may have been missed, and no other thickness was tried.", "The values leave out spin–orbit coupling.", "The remaining notes are on the crystal's structure and ground state.", "Without a U, r²SCAN can turn an insulating oxide or halide with moments into a metal.", "r²SCAN can give a metal moments that are too large, or that the real one lacks, and can choose the wrong order."], "caution": "The crystal's structure or ground state is in some doubt; see the notes after the results.", "values": {"surface_energy_J_per_m2": 0.88, "work_function_eV": 2.66, "tensile_surface_stress_averaged_over_directions_N_per_m": -0.7, "outer_atoms_move_out_from_slab_middle_A": {"Ca": -0.49}}, "structure": {"cell": {"a": 6.268, "c": 14.942}, "sites": [["Ca", "6c", 0, 0, 0.354], ["Ir", "9d", 0.5, 0, 0.5], ["O", "6c", 0, 0, 0.1054], ["O", "18h", 0.1488, 0.8512, 0.235]], "relaxed_in": "r²SCAN", "starting_structure": "a calculated one, made by putting other elements into a structure from the Materials Project or the Crystallography Open Database and relaxing it with the learned potential PET-OMat", "slab": {"atoms": 39, "thickness_A": 14.9, "surface_cell": {"a": 6.27, "b": 6.27, "gamma": 120.0}}}, "ground_state": {"method": "r²SCAN", "program": "dft", "energy_above_hull_meV_per_atom": 56, "magnetic_order": "ferromagnetic", "kind_of_order_is_decided_in_this_method": false}, "notes_on_the_results": {"notes": ["The remaining notes are on the crystal's structure and ground state.", "The magnetic order is undecided, since a rougher run with opposed spins, which are slight within the atomic spheres, ended near or below parallel spins and wasn't followed up.", "Spin–orbit coupling takes the ground state's density of states at the Fermi level from 0.23 to 0.43 per eV per atom."]}, "run_times": {"this_property": ["The learned potential PET-OMat, first guess at the structure, which DFT may not use (13 atoms): 14 s on 4 vCPUs (AMD EPYC).", "The learned potential PET-OMat, screening and relaxations of candidate slabs, 3 runs (at most 96 atoms): from 2.8 min (1 face) to 9.4 min (13 faces) on 16 vCPUs (AMD EPYC), summing to 15 min.", "r²SCAN relaxation in a fixed cell (39 atoms, 36 k-points, spin-polarised, cell with vacuum, 6 steps): 47 s on 16 vCPUs (Intel Xeon).", "r²SCAN single point (39 atoms, 81 k-points, spin-polarised, cell with vacuum): 4 s on one H100 GPU.", "r²SCAN single point (13 atoms, 1,134 k-points, spin-polarised): 42 s on 16 vCPUs (Intel Xeon).", "r²SCAN relaxation in a fixed cell, 3 runs (spin-polarised, cell with vacuum): from 45 s (26 atoms, 36 k-points, 6 steps) to 9.2 min (78 atoms, 25 k-points, 7 steps) on 16 vCPUs, summing to 15 min.", "r²SCAN single point, 3 runs (spin-polarised): from 2.7 min (13 atoms, 1,053 k-points) to 20 min (26 atoms, 81 k-points, cell with vacuum) on 4 vCPUs, summing to 26 min.", "r²SCAN single point, 3 runs (spin-polarised): from 3.6 min (26 atoms, 735 k-points) to 11 min (78 atoms, 49 k-points, cell with vacuum) on 16 vCPUs (Intel Xeon), summing to 19 min.", "Together these used 15 vCPU-hours and 4 s of an H100.", "These runs were for 4 cuts of its faces together."]}}